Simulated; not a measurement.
{"formula": "PdAu6In2", "space_group": "C2/m", "property": "orbital make-up of the electronic states", "method": {"name": "r²SCAN, with Löwdin's projections of the states", "program": "our DFT code", "known_error": "In our tests on 61 crystals, our DFT code and VASP agreed within 0.05 eV on a centre and 1 point on a share nine times in ten, but another choice of orbitals often changes a share by 10 to 60% of itself, and typically moves a centre by 0.1 eV, or by 0.3 for an early metal's d and 0.7 for a metal's p."}, "notes": ["Our DFT code projects the states on free atoms' orbitals, made orthogonal by Löwdin's method, and our own script averages over energy, so counts and shares are approximate.", "A shell's centre is the mean energy of the middle 80% of its filled states, over all its element's atoms, and its marks are the means around their 10% and 90% points. Its count includes its share of the bonds, so a formally empty shell has one too.", "Energies are from the Fermi level, and states are counted down to −12 eV, or −17 for In 5s and In 5p. A shell may have gaps between its marks, so its centre is a mean and needn't be a level. Weight in a distant band can pull a mark far out, and the centre too.", "Densities of states are of both spins, and are converged to about 5%, except beside narrow peaks and in dips. Those at the Fermi level are averaged over about 0.1 eV, so beside a steep edge they take in its tail.", "The rest of the states lies in shells that aren't named, such as most elements' outer s, or in no orbital, as between the atoms. Most metals' empty p shells aren't projected on, so their neighbours' counts and shares take in part of that weight.", "These states are calculated without spin–orbit coupling, which would split Au 5d and In 5p."], "values": {"filled_shells": {"Pd 4d": {"electrons_per_atom": 9.4, "centre_eV": -2.84, "lower_mark_eV": -5.1, "upper_mark_eV": -1.6}, "Au 5d": {"electrons_per_atom": 9.7, "centre_eV": -4.64, "lower_mark_eV": -6.4, "upper_mark_eV": -2.7}, "In 5s": {"electrons_per_atom": 1.3, "centre_eV": -6.25, "lower_mark_eV": -9.2, "upper_mark_eV": -0.9}, "In 5p": {"electrons_per_atom": 2.3, "centre_eV": -4.34, "lower_mark_eV": -7.7, "upper_mark_eV": -0.7}}, "states_at_the_fermi_level_per_eV_per_atom": 0.28, "mean_states_per_eV_per_atom_in_ranges_from_the_fermi_level": {"−1.5 to 0 eV": 0.33, "−0.3 to 0 eV": 0.28, "0 to 0.3 eV": 0.29, "0 to 1.5 eV": 0.28}, "shares_at_the_fermi_level_percent": {"In 5p": 29, "Au 5d": 20, "In 5s": 10, "Pd 4d": 8, "the rest": 34}, "states_at_the_fermi_level_per_eV_per_atom_of_its_element": {"Pd 4d": 0.21, "Au 5d": 0.083, "In 5s": 0.12, "In 5p": 0.36}}, "structure": {"cell": {"a": 12.855, "b": 4.035, "c": 6.559, "beta": 108.39}, "sites": [["Pd", "2a", 0, 0, 0], ["Au", "4i", 0.1055, 0, 0.6656], ["Au", "4i", 0.2216, 0, 0.3342], ["Au", "4i", 0.3305, 0, 0.0006], ["In", "4i", 0.4423, 0, 0.6866]], "relaxed_in": "r²SCAN", "starting_structure": "a calculated one from the Alexandria database"}, "ground_state": {"method": "r²SCAN", "program": "our DFT code", "energy_above_hull_meV_per_atom": 15, "magnetic_order": "none"}, "notes_on_the_results": {"notes": ["Within 1.5 eV of the Fermi level the density of states, per eV and atom and averaged over about 0.1 eV, is highest (0.39) at −1.30 eV. Within 1.5 eV of the Fermi level it is lowest (0.26) at +1.35 eV.", "The remaining notes are on the crystal's structure and ground state.", "Another structure of this formula, one from Alexandria in space group C2/m too but with its atoms arranged differently, lies 11 meV per atom below the crystal."]}, "run_times": {"this_property": ["Our DFT code, r²SCAN single point with density of states (9 atoms, 486 k-points, 3,179-point k-mesh for the density of states): 36 s on 16 vCPUs (AMD EPYC)."]}}